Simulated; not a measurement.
{"material": "amorphous Hf₉₄Nb₆ oxide", "nominal_atomic_percent": {"Hf": 31.02, "Nb": 1.98, "O": 67.0}, "how_its_cells_were_made": "The learned potential PET-MAD-S 1.6 cooled 6 melts of about 100 atoms (starting temperature 4200 to 4500 K) at 92 to 99 K/ps, with its pressure corrected to DFT's, to 45% of their starting temperature, and then to 300 K in a few ps. VASP, in r²SCAN+rVV10 without spin, then relaxed each glass's atoms and volume at 0 K. Springs kept the hot anions from pairing. So fast a quench leaves more disorder than a real glass has, and the composition may really crystallise or unmix.", "cell": "Number 4 of 6. One cell's values scatter about the glass's.", "atoms_in_the_cell": {"Hf": 31, "Nb": 2, "O": 67}, "structure": {"method": "A learned potential's quench, last relaxed in r²SCAN+rVV10 by our DFT code.", "cubic_cell_side_angstrom": 10.778, "positions_angstrom": {"Hf": [[9.97, 7.09, 4.84], [1.52, 7.2, 10.45], [8.2, 2.01, 4.55], [5.85, 2.62, 6.75], [10.44, 3.95, 2.75], [1.75, 10.16, 8.82], [7.1, 1.85, 10.15], [4.6, 2.18, 1.37], [5.04, 6.89, 1.91], [9.55, 9.94, 10.22], [10.18, 4.44, 10.27], [3.68, 2.77, 8.91], [9.34, 6.93, 1.53], [6.98, 8.06, 6.85], [4.24, 5.78, 7.72], [3.68, 10.53, 6.09], [0.89, 4.36, 7.4], [3.21, 4.2, 4.58], [2.75, 4.81, 1.58], [1.38, 1.85, 0.1], [0.04, 9.57, 2.88], [6.83, 5.22, 5.16], [9.96, 6.95, 8.1], [3.65, 9.86, 1.65], [9.57, 10.15, 6.94], [7.43, 10.04, 1.71], [9.02, 2.6, 7.84], [4.41, 8.42, 9.46], [2.77, 7.5, 4.46], [7.28, 7.26, 9.82], [0.69, 1.47, 5.51]], "Nb": [[6.32, 10.15, 4.55], [6.97, 4.56, 1.9]], "O": [[7.63, 0.06, 10.6], [5.24, 4.0, 8.15], [9.25, 6.43, 10.19], [4.58, 10.62, 4.18], [9.66, 4.54, 8.2], [3.05, 7.15, 8.72], [6.75, 2.75, 1.27], [0.82, 5.46, 0.83], [10.16, 2.54, 4.11], [2.51, 1.04, 5.16], [2.42, 1.26, 9.18], [7.08, 1.85, 8.16], [10.18, 8.27, 6.49], [7.07, 6.39, 1.04], [2.8, 4.4, 8.1], [0.9, 7.73, 3.91], [3.04, 3.33, 0.2], [3.09, 5.94, 5.81], [7.64, 3.78, 3.6], [3.81, 3.19, 2.89], [5.45, 9.25, 6.07], [2.7, 8.9, 5.75], [9.41, 0.55, 8.66], [5.11, 2.05, 10.13], [5.46, 0.3, 1.62], [10.77, 2.86, 1.12], [7.71, 0.45, 3.37], [4.22, 1.62, 7.25], [0.73, 5.92, 9.04], [10.74, 5.86, 6.32], [5.41, 6.52, 9.36], [1.53, 4.33, 3.16], [10.59, 10.59, 4.57], [3.23, 6.6, 0.73], [1.9, 9.91, 2.51], [8.02, 6.8, 5.4], [9.77, 5.75, 3.3], [8.7, 2.98, 9.9], [0.57, 0.09, 10.43], [9.09, 1.23, 6.17], [7.89, 9.59, 5.84], [5.7, 6.46, 6.4], [8.89, 4.67, 1.29], [8.81, 8.82, 8.54], [7.75, 3.56, 6.17], [7.9, 6.58, 8.03], [3.62, 9.82, 8.15], [8.24, 8.5, 0.5], [0.12, 2.53, 7.17], [0.82, 10.71, 7.12], [3.56, 5.82, 3.23], [3.96, 8.27, 2.97], [0.44, 8.54, 9.16], [6.28, 8.74, 8.68], [9.22, 8.22, 3.13], [2.77, 9.13, 10.61], [5.24, 8.52, 0.62], [6.44, 1.27, 5.35], [9.51, 10.46, 1.54], [6.27, 5.84, 3.33], [1.71, 3.51, 5.66], [5.11, 3.99, 5.38], [0.16, 8.06, 1.02], [2.98, 0.99, 1.15], [0.82, 3.27, 9.49], [5.13, 4.78, 1.26], [6.53, 8.89, 3.14]]}}, "density": {"method": "The volume that VASP's r²SCAN+rVV10 gave after the learned potential's quench.", "known_error": "It was 4% from the measured density (root mean square) in 45 oxide glasses and dense films.", "g_per_cm3": 9.01}, "thermal_conductivity": {"method": "Calculated by the harmonic theory of Allen and Feldman, in r²SCAN+rVV10 without spin, by our plane-wave PAW DFT code. That relaxed the cell's atoms again at its volume, to 0.003 eV/Å, and found its force constants by perturbation theory, at 500 eV and Γ. They were interpolated to 4×4×4 wavevectors, with the long-ranged forces of the Born charges. A mode's diffusivity sums its couplings to the others by the heat flux, and we gave that sum's delta function a Gaussian's standard deviation of 1.1 meV, which is four spacings of the lower half of the modes. The modes have Bose–Einstein statistics, and the structure is frozen at every temperature. Anharmonicity, the long free paths of sound waves, any electrons' heat and a film's interfaces are left out.", "known_error": "It usually reads low, and it failed its check on films. For about 55 bulk oxide glasses at room temperature, it gave a median 0.8 of the measured value, and 0.65 to 1.1 for eight in ten. About a quarter of those were measured as diffusivities, which we multiplied by our own heat capacities. For 19 oxide and nitride films the median was 0.8 too, but that range was 0.5 to 1.6, and it predicted the changes between one laboratory's films no better than assuming none. In–Zn and In–Ga–Zn oxides read 0.45 to 0.75, and no oxide of Hf or Zr could be checked. Other temperatures are nearly unchecked, and the cold values can be much lower still, as Si₃N₄'s was at 100 K.", "cautions": ["Some of these results are doubtful; see the notes after them."], "at_300_k_w_per_m_k": 0.826, "along_x_y_and_z_at_300_k_w_per_m_k": [0.866, 0.79, 0.821], "by_temperature_w_per_m_k": {"100 K": 0.408, "150 K": 0.562, "200 K": 0.679, "250 K": 0.764, "300 K": 0.826, "400 K": 0.903, "500 K": 0.946, "600 K": 0.972}, "notes_on_the_results": {"cautions": ["In this cell, some interpolated modes away from Γ are imaginary, and are left out."]}}, "dielectric_response": {"method": "Perturbation theory in r²SCAN+rVV10 by our DFT code, on a shifted 2×2×2 mesh, with the ions' part from the harmonic modes at Γ. One soft mode can dominate that part in a cell.", "known_error": "These weren't themselves checked against measurements. In 356 oxide cells both constants were a median 2% above those of a method in VASP, whose static constant erred by about 25% against measured oxides. That one was 1.6 to 1.8 times too high for five of nine films with much La or Zr, and only 0.4 to 0.6 of the four highest measured constants, those of Nb₂O₅, SrTa₂O₆, LaLuO₃ and a bismuth borate.", "electronic_dielectric_constant": 4.37, "static_dielectric_constant": 17.7, "mean_born_charges_e": {"Hf": 5.02, "Nb": 5.62, "O": -2.49}}, "run_times": ["r²SCAN+rVV10 relaxation, perturbation theory with a field and Allen–Feldman sums in our DFT code (100 atoms): 801 s on 16 vCPUs (AMD EPYC)."]}